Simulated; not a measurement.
{"series": "Wet etching by HF, with 6 further water molecules: Ge(SiH₃)–SiH₃, with H or OH on the centre", "what_changes": "the number of OH groups on the centre", "about": "These values are gathered from the members' own records, and the series may have further members that aren't given here. A pair of members is compared in the methods that have both. The methods disagree on it if two put it in opposite orders, each by more than any stated margin, and it's otherwise too close to tell if one is within that margin. Signs are counted likewise. A percentage is null where the mean size is within the margin. Agreement between methods doesn't show that they're right.", "quantities": [{"quantity": "the free-energy barrier at 25 °C, in kJ/mol, as the largest rise from the separate reactants, their complex or an intermediate", "methods_and_checks": ["Each cluster is a free molecule, whose name gives the bond that breaks after a dash, or as atoms 1 and 2 of its SMILES, and one step's rate isn't a film's etch rate. The functionals' values are def2-TZVPD single points by PySCF 2.15.1, in SMD water unless another continuum is named, on B3LYP-D4's structures, which a learned potential proposed, and with B3LYP-D4's vibrations. Any CCSD(T) is Psi4 1.11's DLPNO, with MP2's correction to the basis limit and ωB97M-V's solvation. The separate reactants are the cluster alone, and the etchant with its waters, each at 1 mol/L but for water, which is pure. Every method's barrier is along the path whose top is the lowest found by ωB97M-V, though it may start from a minimum beside that path, and every method's highest free energy is on that same path, which needn't be the lowest by the other methods. These calculations missed their check against measurements. ωB97M-V's barriers are 13 kJ/mol (17%) off on average for molecules in water, and order 49 of 53 clearly different pairs rightly, but its differences are about as far off as the measured ones are large. Against films' etch rates it's 27 kJ/mol (30%) off for Si, Ge and their compounds, and 44 (54%) too low for metals' oxides. It orders only 24 of 35 clear pairs of films rightly, and wrongly makes nitride faster than silica in dilute HF, and Ge slower than Si in H₂O₂."], "members": [{"member": "GeH₂(SiH₃)–SiH₃", "note": "Direct.", "ωB97M-V": 169.4, "PBE0-D3(BJ)": 170.9, "r²SCAN-D4": 165.3, "LC-ωPBE-D3(BJ)": 179.2, "ωB97M-V in C-PCM": 178.3}, {"member": "Ge(SiH₃)(OH)₂–SiH₃", "note": "Associative.", "ωB97M-V": 146.7, "PBE0-D3(BJ)": 140.0, "r²SCAN-D4": 137.1, "LC-ωPBE-D3(BJ)": 160.4, "ωB97M-V in C-PCM": 148.9}], "agreement": {"margin": 4.0, "all methods": {"on_each_member's_sign": {"agree": 2, "disagree": 0}, "on_each_pair's_order": {"agree": 1, "disagree": 0}}, "PBE0-D3(BJ) against ωB97M-V": {"on_each_member's_sign": {"agree": 2, "disagree": 0}, "on_each_pair's_order": {"agree": 1, "disagree": 0}, "mean_difference": -2.6, "mean_absolute_difference_as_percent_of_the_mean_size": 2.6, "mean_absolute_difference_in_changes_between_members_as_percent_of_their_mean_size": 36.1}, "r²SCAN-D4 against ωB97M-V": {"on_each_member's_sign": {"agree": 2, "disagree": 0}, "on_each_pair's_order": {"agree": 1, "disagree": 0}, "mean_difference": -6.85, "mean_absolute_difference_as_percent_of_the_mean_size": 4.3, "mean_absolute_difference_in_changes_between_members_as_percent_of_their_mean_size": 24.2}, "LC-ωPBE-D3(BJ) against ωB97M-V": {"on_each_member's_sign": {"agree": 2, "disagree": 0}, "on_each_pair's_order": {"agree": 1, "disagree": 0}, "mean_difference": 11.8, "mean_absolute_difference_as_percent_of_the_mean_size": 7.4, "mean_absolute_difference_in_changes_between_members_as_percent_of_their_mean_size": 17.2}, "ωB97M-V in C-PCM against ωB97M-V": {"on_each_member's_sign": {"agree": 2, "disagree": 0}, "on_each_pair's_order": {"agree": 1, "disagree": 0}, "mean_difference": 5.55, "mean_absolute_difference_as_percent_of_the_mean_size": 3.5, "mean_absolute_difference_in_changes_between_members_as_percent_of_their_mean_size": 29.5}}}, {"quantity": "the path's highest free energy above the separate reactants at 25 °C, in kJ/mol", "methods_and_checks": ["Each cluster is a free molecule, whose name gives the bond that breaks after a dash, or as atoms 1 and 2 of its SMILES, and one step's rate isn't a film's etch rate. The functionals' values are def2-TZVPD single points by PySCF 2.15.1, in SMD water unless another continuum is named, on B3LYP-D4's structures, which a learned potential proposed, and with B3LYP-D4's vibrations. Any CCSD(T) is Psi4 1.11's DLPNO, with MP2's correction to the basis limit and ωB97M-V's solvation. The separate reactants are the cluster alone, and the etchant with its waters, each at 1 mol/L but for water, which is pure. Every method's barrier is along the path whose top is the lowest found by ωB97M-V, though it may start from a minimum beside that path, and every method's highest free energy is on that same path, which needn't be the lowest by the other methods. These calculations missed their check against measurements. ωB97M-V's barriers are 13 kJ/mol (17%) off on average for molecules in water, and order 49 of 53 clearly different pairs rightly, but its differences are about as far off as the measured ones are large. Against films' etch rates it's 27 kJ/mol (30%) off for Si, Ge and their compounds, and 44 (54%) too low for metals' oxides. It orders only 24 of 35 clear pairs of films rightly, and wrongly makes nitride faster than silica in dilute HF, and Ge slower than Si in H₂O₂."], "members": [{"member": "GeH₂(SiH₃)–SiH₃", "ωB97M-V": 169.4, "PBE0-D3(BJ)": 170.9, "r²SCAN-D4": 165.3, "LC-ωPBE-D3(BJ)": 179.2, "ωB97M-V in C-PCM": 178.3}, {"member": "Ge(SiH₃)(OH)₂–SiH₃", "ωB97M-V": 146.7, "PBE0-D3(BJ)": 140.0, "r²SCAN-D4": 137.1, "LC-ωPBE-D3(BJ)": 160.4, "ωB97M-V in C-PCM": 148.9}], "agreement": {"margin": 4.0, "all methods": {"on_each_member's_sign": {"agree": 2, "disagree": 0}, "on_each_pair's_order": {"agree": 1, "disagree": 0}}, "PBE0-D3(BJ) against ωB97M-V": {"on_each_member's_sign": {"agree": 2, "disagree": 0}, "on_each_pair's_order": {"agree": 1, "disagree": 0}, "mean_difference": -2.6, "mean_absolute_difference_as_percent_of_the_mean_size": 2.6, "mean_absolute_difference_in_changes_between_members_as_percent_of_their_mean_size": 36.1}, "r²SCAN-D4 against ωB97M-V": {"on_each_member's_sign": {"agree": 2, "disagree": 0}, "on_each_pair's_order": {"agree": 1, "disagree": 0}, "mean_difference": -6.85, "mean_absolute_difference_as_percent_of_the_mean_size": 4.3, "mean_absolute_difference_in_changes_between_members_as_percent_of_their_mean_size": 24.2}, "LC-ωPBE-D3(BJ) against ωB97M-V": {"on_each_member's_sign": {"agree": 2, "disagree": 0}, "on_each_pair's_order": {"agree": 1, "disagree": 0}, "mean_difference": 11.8, "mean_absolute_difference_as_percent_of_the_mean_size": 7.4, "mean_absolute_difference_in_changes_between_members_as_percent_of_their_mean_size": 17.2}, "ωB97M-V in C-PCM against ωB97M-V": {"on_each_member's_sign": {"agree": 2, "disagree": 0}, "on_each_pair's_order": {"agree": 1, "disagree": 0}, "mean_difference": 5.55, "mean_absolute_difference_as_percent_of_the_mean_size": 3.5, "mean_absolute_difference_in_changes_between_members_as_percent_of_their_mean_size": 29.5}}}, {"quantity": "the free energy of the whole reaction with the neutral reagent, between separate molecules with no explicit water at 25 °C, in kJ/mol", "methods_and_checks": ["Each cluster is a free molecule, whose name gives the bond that breaks after a dash, or as atoms 1 and 2 of its SMILES, and one step's rate isn't a film's etch rate. The functionals' values are def2-TZVPD single points by PySCF 2.15.1, in SMD water unless another continuum is named, on B3LYP-D4's structures, which a learned potential proposed, and with B3LYP-D4's vibrations. Any CCSD(T) is Psi4 1.11's DLPNO, with MP2's correction to the basis limit and ωB97M-V's solvation. The separate reactants are the cluster alone, and the etchant with its waters, each at 1 mol/L but for water, which is pure.", "Against eight measured equilibria, ωB97M-V's net reactions are 28 kJ/mol (109%) too favourable for the four in which HF replaces a borate's OH, and 6 (47%) off on average for the rest.", "Against the NBS tables (Wagman et al., J. Phys. Chem. Ref. Data 11, Suppl. 2, 1982), ωB97M-V in SMD hydrates a lone HF 14 kJ/mol (43%) too weakly, and a water 4 kJ/mol (16%) too strongly, which by itself makes the side with HF too high."], "members": [{"member": "GeH₂(SiH₃)–SiH₃", "ωB97M-V": -35.2, "PBE0-D3(BJ)": -17.0, "r²SCAN-D4": -30.0, "LC-ωPBE-D3(BJ)": -25.3, "CCSD(T)": -23.0, "ωB97M-V in C-PCM": -32.1}, {"member": "Ge(SiH₃)(OH)₂–SiH₃", "ωB97M-V": -73.9, "PBE0-D3(BJ)": -56.6, "r²SCAN-D4": -72.8, "LC-ωPBE-D3(BJ)": -64.5, "CCSD(T)": -65.0, "ωB97M-V in C-PCM": -73.4}], "agreement": {"margin": 4.0, "all methods": {"on_each_member's_sign": {"agree": 2, "disagree": 0}, "on_each_pair's_order": {"agree": 1, "disagree": 0}}, "PBE0-D3(BJ) against ωB97M-V": {"on_each_member's_sign": {"agree": 2, "disagree": 0}, "on_each_pair's_order": {"agree": 1, "disagree": 0}, "mean_difference": 17.8, "mean_absolute_difference_as_percent_of_the_mean_size": 32.5, "mean_absolute_difference_in_changes_between_members_as_percent_of_their_mean_size": 2.3}, "r²SCAN-D4 against ωB97M-V": {"on_each_member's_sign": {"agree": 2, "disagree": 0}, "on_each_pair's_order": {"agree": 1, "disagree": 0}, "mean_difference": 3.15, "mean_absolute_difference_as_percent_of_the_mean_size": 5.8, "mean_absolute_difference_in_changes_between_members_as_percent_of_their_mean_size": 10.6}, "LC-ωPBE-D3(BJ) against ωB97M-V": {"on_each_member's_sign": {"agree": 2, "disagree": 0}, "on_each_pair's_order": {"agree": 1, "disagree": 0}, "mean_difference": 9.65, "mean_absolute_difference_as_percent_of_the_mean_size": 17.7, "mean_absolute_difference_in_changes_between_members_as_percent_of_their_mean_size": 1.3}, "CCSD(T) against ωB97M-V": {"on_each_member's_sign": {"agree": 2, "disagree": 0}, "on_each_pair's_order": {"agree": 1, "disagree": 0}, "mean_difference": 10.6, "mean_absolute_difference_as_percent_of_the_mean_size": 19.3, "mean_absolute_difference_in_changes_between_members_as_percent_of_their_mean_size": 8.5}, "ωB97M-V in C-PCM against ωB97M-V": {"on_each_member's_sign": {"agree": 2, "disagree": 0}, "on_each_pair's_order": {"agree": 1, "disagree": 0}, "mean_difference": 1.8, "mean_absolute_difference_as_percent_of_the_mean_size": 3.3, "mean_absolute_difference_in_changes_between_members_as_percent_of_their_mean_size": 6.7}}}]}